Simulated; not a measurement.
{"formula": "Sm3Ga", "space_group": "Pm-3m", "property": "phonon-limited electrical resistivity", "method": {"name": "Harmonic phonons and their coupling to the electrons by linear response in r²SCAN, without spin–orbit coupling, and then the Boltzmann equation, whose result our own script scales to the converged plasma energy", "program": "our DFT code", "known_error": "In our tests it gave 0.35 to 1.6 times the measured resistivities of 37 compounds, and typically 0.85 times, but no crystal in those tests has 4f moments."}, "notes": ["The mesh of phonons stands for a supercell 20 Å wide. The electrons' smearing of 0.4 eV, with which the phonons were calculated, can hide a weak charge-density wave. For the sums over the Fermi surface, the phonons and their coupling were interpolated onto a much denser mesh.", "In our tests on 20 superconductors, λ in r²SCAN was typically 1.5 times the value inferred from experiment.", "The remaining notes are on the crystal's structure and ground state.", "A real form can lie above another if it is made at high pressure or temperature. DFT can also misrank two forms, as r²SCAN puts rutile above anatase, and hcp Co above bcc.", "Sm is calculated as trivalent, with its 4f electrons held in the core, so their moment and levels are left out. Its PAW file is pslibrary's, regenerated with an added f projector that was set by agreement with VASP."], "caution": "Some of these results are doubtful; see the notes after them.", "values": {"resistivity_300K_microohm_cm": 100, "resistivity_rise_300K_percent_per_K": 0.34, "resistivity_77K_microohm_cm": 24, "resistivity_of_8nm_wire_along_best_of_three_axes_300K_microohm_cm": 110, "current_weighted_mean_free_path_300K_nm": 1.4, "drude_lifetime_300K_fs": 2.9, "electronic_thermal_conductivity_by_wiedemann_franz_300K_W_per_m_K": 7.1, "plasma_energy_eV": 4.0, "root_mean_square_fermi_speed_1e6_m_per_s": 0.38, "states_of_both_spins_at_fermi_level_per_eV_per_atom": 1.16, "electron_phonon_coupling_lambda": 1.53, "transport_electron_phonon_coupling": 1.49, "phonon_energy_below_which_half_of_the_transport_coupling_lies_meV": 7.0, "phonon_energy_below_which_half_of_the_resistivity_at_77K_lies_meV": 6.7}, "structure": {"cell": {"a": 4.78}, "sites": [["Sm", "3c", 0, 0.5, 0.5], ["Ga", "1a", 0, 0, 0]], "relaxed_in": "r²SCAN", "starting_structure": "a calculated one from the Materials Project"}, "ground_state": {"method": "r²SCAN", "program": "our DFT code", "energy_above_hull_meV_per_atom": 81, "magnetic_order_without_4f_moments": "none"}, "notes_on_the_results": {"notes": ["In μΩ cm, the resistivity is 1207 times the transport coupling, λ_tr, over the square of the plasma energy in eV, times 0.99 for how fully 300 K excites the phonons, and times 0.94 for the rest: the current favours the states that scatter least, and the bands change within kT of the Fermi level. The rise with temperature and the value at 77 K are by Ziman's formula, which at 77 K lay 10 to 80% above the full Boltzmann equation in our tests.", "The mean free path is so short that a real crystal's resistivity would begin to saturate, below the value given. The wire is a square one along an edge of the cubic cell, whose walls scatter every electron diffusely. Wires in other directions may differ: in our two tests on cubic metals, they gave up to 7% more in NiAl, and about twice as much in ReO₃.", "The mean free path isn't scaled to the converged plasma energy, and its convergence with the mesh for the Fermi surface wasn't checked. With an eighth of the points on the mesh for the Fermi surface, the resistivity comes out within 1%, and the wire's differs by under 1%. The full mesh's density of states is within 3% of the converged one. There were 4 runs, in which the phonons' mesh, the k-points and the Fermi surface's mesh stood for supercells of the following widths. At 14, 43 and 96 Å, the softest phonons depended much on their interpolation, and λ was 1.54. At 17, 33 and 116 Å, a calculated phonon was imaginary, at 1.0i meV, and λ was 1.53. At 17, 50 and 116 Å, λ was 1.53. The run at 20, 61 and 122 Å gave this result. Since another run had very soft or imaginary phonons, the crystal may be nearly unstable, and the result is rougher than usual. Plainly interpolated, some phonons would be imaginary, and only their correction on a finer mesh of k-points makes them real, so λ is rougher than usual.", "Its λ is over 1.3, and one so large is often overstated. In our test, three compounds with one got about two to four times the λ that measurements give. The resistivity rises with λ. The 4f moments of Sm, which would scatter the carriers too, are left out.", "The remaining notes are on the crystal's structure and ground state.", "Another structure of this formula, one from Alexandria in space group Immm, lies 31 meV per atom below the crystal."]}, "run_times": {"this_property": ["Our DFT code, r²SCAN single point (4 atoms, 5×5×5 k-mesh): 3 s on 4 vCPUs (AMD EPYC).", "Our DFT code, r²SCAN relaxation, 2 runs (4 atoms, 2 steps): 4 s (500 k-points) and 11 s (2,048 k-points) on 4 vCPUs.", "Our DFT code, r²SCAN DFPT electron–phonon coupling with its ground state, Boltzmann resistivity and Eliashberg equations, 3 runs (4 atoms): from 3.1 min (256 k-points, 32-point q-mesh, 10,976-point fine k- and q-mesh) to 7.8 min (864 k-points, 32-point q-mesh, 10,976-point fine k- and q-mesh) on 16 vCPUs, summing to 16 min.", "Our DFT code, r²SCAN DFPT electron–phonon coupling with its ground state, Boltzmann resistivity and Eliashberg equations (4 atoms, 1,458 k-points, 54-point q-mesh, 11,664-point fine k- and q-mesh): 5.4 min on 60 vCPUs (Intel Xeon).", "Together these used 9.7 vCPU-hours."]}}